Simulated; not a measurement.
{"formula": "MoS2", "space_group": "P-3m1", "property": "phonon spectrum", "method": {"name": "harmonic phonons by finite displacements in r²SCAN+rVV10", "program": "Our DFT code for the forces and phonopy 4.13 for the interpolation, with our own scripts for the force constants and sums", "known_error": "In our tests of r²SCAN, 11 of 136 crystals with a measured structure had an imaginary mode, and in 7 crystals whose lowest mode was at 20i to 73i cm⁻¹, VASP's lay within 9 cm⁻¹ of it."}, "notes": ["The force constants are from frozen waves at 8 distinct wavevectors, on a superlattice that is at least 11 Å across.", "The electrons are smeared by 0.15 eV, which weakens any anomaly that comes from the Fermi surface.", "The zone's boundary is listed only where a wave doubles the cell.", "In a metal an imaginary mode can depend on the functional: in our test on a compound without moments, one of about 70i cm⁻¹ in r²SCAN was a real 75 in PBEsol.", "The k-points can move a metal's low modes far: in our tests a denser mesh raised one by half in one metal, and made a large imaginary one real in another.", "The dispersion's lines are in the reciprocal axes of the conventional cell, and run from Γ up to the wave that doubles the primitive cell. A point with * is interpolated, which is least sure for the lowest branches, and can make a real mode imaginary. A mode with * that lies below the lowest calculated one may be the interpolation's own error.", "A negative frequency is an imaginary one."], "caution": "Some of these results are doubtful; see the notes after them.", "values": {"has_imaginary_modes": true, "most_imaginary_frequency_cm-1": -260, "most_imaginary_at": "M", "highest_frequency_cm-1": 409, "optical_frequencies_at_gamma_cm-1": [206, 206, 267, 267, 379, 401], "frequencies_at_zone_boundary_cm-1": {"M": [-260, 36, 144, 275, 286, 329, 332, 363, 376], "L": [-236, 31, 132, 277, 290, 330, 332, 365, 374], "A": [35, 35, 52, 206, 206, 266, 266, 364, 409]}, "dispersion_cm-1": {"(ζ, 0, 0)": {"ζ = 0": [0, 0, 0, 206, 206, 267, 267, 379, 401], "ζ = 1/8*": [41, 83, 114, 222, 236, 271, 282, 376, 392], "ζ = 1/4*": [92, 107, 122, 249, 279, 290, 311, 366, 377], "ζ = 3/8*": [-191, 92, 130, 268, 285, 320, 342, 350, 376], "ζ = 1/2": [-260, 36, 144, 275, 286, 329, 332, 363, 376]}, "(ζ, ζ, 0)": {"ζ = 0": [0, 0, 0, 206, 206, 267, 267, 379, 401], "ζ = 1/6": [89, 89, 102, 251, 279, 305, 322, 364, 368], "ζ = 1/4*": [-210, -166, 130, 283, 301, 309, 339, 352, 357], "ζ = 1/3": [-245, -245, 136, 296, 313, 313, 340, 340, 347], "ζ = 5/12*": [-261, -144, 138, 284, 291, 327, 329, 357, 362], "ζ = 1/2": [-260, 36, 144, 275, 286, 329, 332, 363, 376]}, "(0, 0, ζ)": {"ζ = 0": [0, 0, 0, 206, 206, 267, 267, 379, 401], "ζ = 1/8*": [13, 13, 20, 206, 206, 267, 267, 376, 403], "ζ = 1/4*": [24, 24, 37, 206, 206, 267, 267, 371, 406], "ζ = 3/8*": [32, 32, 48, 206, 206, 266, 266, 366, 409], "ζ = 1/2": [35, 35, 52, 206, 206, 266, 266, 364, 409]}}, "density_of_states": {"bin_width_cm-1": 25, "percent_of_modes": [0, 2, 3, 4, 7, 7, 0, 0, 1, 3, 8, 14, 10, 11, 16, 4, 0], "percent_imaginary": 11.8}, "mean_frequency_cm-1": null, "zero_point_energy_meV_per_atom": null, "vibrational_entropy_J_per_K_mol_atoms": null, "isochoric_heat_capacity_J_per_K_mol_atoms": null}, "measured": ["Measured on MoS2 (P63/mmc): highest zone-centre phonon 470 cm⁻¹ (300 K, infrared reflectivity)."], "structure": {"cell": {"a": 3.219, "c": 5.971}, "sites": [["Mo", "1a", 0, 0, 0], ["S", "2d", "1/3", "2/3", 0.259]], "relaxed_in": "r²SCAN+rVV10", "starting_structure": "a calculated one from the Open Quantum Materials Database"}, "ground_state": {"method": "r²SCAN+rVV10", "program": "our DFT code", "energy_above_hull_meV_per_atom": 293, "magnetic_order": "none"}, "notes_on_the_results": {"notes": ["The imaginary modes weren't calculated again with more k-points, although too few can make one where the bands are steep.", "There are imaginary modes at 4 of the 8 wavevectors that were calculated. The lowest calculated mode is 260i cm⁻¹ at M. It has 89% of its kinetic energy on Mo and 11% on S, and moves the atoms mostly perpendicular to c. Mo moves furthest. So the crystal, as calculated, would distort at 0 K.", "The sums over the modes don't count as values, since they need every mode to be real. With every imaginary mode, which is 11.8% of all, taken as a real one of the same size, the sums over the zone give a mean frequency of 253 cm⁻¹, a zero-point energy of 47.1 meV per atom, and at 298 K an entropy of 24.9 and a heat capacity of 21.7 J/(K·mol of atoms). The lowest gap in the spectrum runs from 145 to 206 cm⁻¹.", "The remaining notes are on the crystal's structure and ground state.", "The crystal lies 293 meV per atom above another structure of this formula, a measured one (COD 1531960) in space group P6_3/mmc."]}, "run_times": {"this_property": ["Our DFT code, r²SCAN+rVV10 single point, 24 runs: from 13 s (3 atoms, 2,592 k-points) to 71 s (18 atoms, 432 k-points) on 16 vCPUs (AMD EPYC), summing to 13 min.", "phonopy, phonon spectrum and thermal properties from given force constants (3 atoms): 1 s on 4 vCPUs (Intel Xeon).", "phonopy, phonon density of states from given force constants (3 atoms): 1 s on 4 vCPUs (Intel Xeon).", "phonopy, phonon dispersion from given force constants (3 atoms): 1 s on 4 vCPUs (Intel Xeon).", "Together these used 3.5 vCPU-hours."]}}